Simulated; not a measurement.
{"formula": "Zn4B6O12S", "space_group": "I-43m", "property": "spin–orbit splittings at the band edges", "method": {"name": "r²SCAN with spin–orbit coupling", "program": "dft", "known_error": "In our tests on 11 semiconductors with no atom heavier than tellurium, r²SCAN's split-off energies were typically 5% under the measured ones (in Carrier and Wei, arXiv:cond-mat/0403409), while its gaps are usually too narrow, and its spin splittings have had only one test against measurement (Sakano et al., arXiv:1205.3005)."}, "notes": ["The bands, and so the gap, were made self-consistent with spin–orbit coupling, with no atom moved.", "The remaining notes are on the crystal's structure and ground state.", "The gap in r²SCAN is typically 20 to 30% too narrow, by our tests."], "structure": {"cell": {"a": 7.622}, "sites": [["Zn", "8c", 0.1711, 0.1711, 0.1711], ["B", "12d", 0.25, 0.5, 0], ["O", "24g", 0.1429, 0.1429, 0.425], ["S", "2a", 0, 0, 0]], "relaxed_in": "r²SCAN", "starting_structure": "a measured one from the Crystallography Open Database"}, "values": {"r²SCAN_gap_without_the_coupling_eV": 5.37, "r²SCAN_gap_with_the_coupling_eV": 5.36, "valence_top_at": "Γ", "conduction_bottom_at": "Γ", "valence_spin_splitting_meV": 0, "conduction_spin_splitting_meV": 0, "conduction_spin_splitting_coefficient_α_eV_Å": "under 0.05"}, "ground_state": {"method": "r²SCAN", "program": "dft", "energy_above_hull_meV_per_atom": 0, "magnetic_order": "none"}, "notes_on_the_results": {"notes": ["Without the coupling, the valence edge at Γ is a threefold level. With it, the second pair of levels there lies under 1 meV lower than the first, and the third 10 meV lower. The closest fit to one threefold level has a split-off energy of 10 meV. That doesn't count as a value, since without the coupling another level lies only 170 meV beyond it, and may be among those pairs.", "Without the coupling, the conduction edge isn't a threefold level that lies clear of the other bands, so it gets no split-off energy.", "Spins at the valence edge: the band's two branches lie within 1 meV of each other. At Γ the level is fourfold, or nearly, so no one Rashba coefficient describes it.", "Spins at the conduction edge: the band's two branches lie within 1 meV of each other. Near Γ they have no splitting that is linear in k, or one with a coefficient under 0.05 eV Å."]}, "run_times": {"this_property": ["r²SCAN+SOC single point with band energies (23 atoms, 4×4×4 k-mesh, with a search for the band edges): 89 s on 16 vCPUs (AMD EPYC)."]}}